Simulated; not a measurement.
{"formula": "CaCo2C2", "space_group": "I4/mmm", "property": "relaxed structure and formation energy", "method": {"name": "r²SCAN", "program": "dft", "known_error": "On alloys and other crystals with few anions or none in our tests, it missed measured formation enthalpies by 0.05 eV per atom and volumes by 1.5% on average. Its competing phases and elements may have used any of our builds. Put on one zero, their energies agreed within 0.13 meV per atom in nine of ten, but about one magnetic run in fifty ended in another state."}, "notes": ["A learned potential took the relaxation's first steps, and DFT finished it. No distortion of lower symmetry was looked for, except any that an order of spins or orbitals brings, so the crystal may be unstable against one.", "The hull is built from a list of measured and predicted phases of these elements, in the same method. Most of those were relaxed by a learned potential and then loosely by DFT, which in a few left the potential's cell as it was.", "In our tests the cohesive energies of 22 transition metals missed by 0.4 eV per atom on average, and a compound carries its elements' errors in proportion.", "The states at the Fermi level are averaged over about 0.1 eV.", "Our list of phases has no other structure of this formula, so none was compared.", "r²SCAN puts the magnetic metals Cr, Fe and Co too low in energy beside many of their compounds, so one that has been made can seem unstable, most of all where that element is among its competing phases. In our tests, the formation energies of CoSb, Co₂P, Zr₂Co, HfCo₂, FeGe, FeSi and Cr₃Si lay about 0.1 to 0.2 eV per atom above measured ones, but those of Pt's alloys with Cr or Fe (CrPt₃, FePt, FePt₃ and Fe₃Pt) lay about as far below."], "values": {"formation_energy_eV_per_atom": -0.035, "energy_above_hull_meV_per_atom": 105, "cohesive_energy_eV_per_atom": 5.39, "band_gap_eV": 0.0, "states_at_fermi_level_per_eV_per_atom": 0.22, "unenhanced_sommerfeld_coefficient_mJ_per_K2_per_mol_of_atoms": 0.52, "density_g_per_cm3": 5.33, "volume_Å3_per_atom": 11.34, "magnetic_order": "none", "dimensions_of_bonding": 3, "is_polar": false, "nearest_neighbours_Å": {"Co–C": 1.92, "Ca–C": 2.85}, "neighbours": {"Ca": "8 C at 2.85 Å and 8 Co at 3.05 Å [CaC₈ cube]", "Co": "4 C at 1.92 Å, 4 Co at 2.35 Å and 4 Ca at 3.05 Å [CoC₄ tetrahedron, angles 104 to 120°]", "C": "4 Co at 1.92 Å and 4 Ca at 2.85 Å"}, "shortest_distances_of_other_pairs_Å": {"Ca–Ca": 3.33}, "lowest_mixture_of_other_formulas": [{"formula": "Ca2C3", "space_group": "C2/m", "share_of_atoms": 0.5, "formation_energy_eV_per_atom": -0.28, "structure_is_from": "our own calculations"}, {"formula": "Co", "share_of_atoms": 0.4}, {"formula": "C", "share_of_atoms": 0.1}], "energy_above_that_mixture_meV_per_atom": 105}, "structure": {"cell": {"a": 3.326, "c": 10.246}, "sites": [["Ca", "2a", 0, 0, 0], ["Co", "4d", 0, 0.5, 0.25], ["C", "4e", 0, 0, 0.3431]], "relaxed_in": "r²SCAN", "before_relaxation": {"source": "a calculated one from the Alexandria database", "space_group": "I4/mmm", "cell": {"a": 3.361, "c": 10.268}, "sites": [["Ca", "2a", 0, 0, 0], ["Co", "4d", 0, 0.5, 0.25], ["C", "4e", 0, 0, 0.3434]]}}, "notes_on_the_results": {"notes": ["Through its 8 C, Ca shares faces with 4 Ca, edges with 4 Ca and 8 Co, and corners with 16 Co. Through its 4 C, Co shares edges with 4 Ca and 4 Co, and corners with 8 Ca and 4 Co (Co–C–Co 120°).", "The formation energy is relative to fcc Ca, ferromagnetic fcc Co (lower in r²SCAN than its usual form) and graphite.", "The relaxed crystal is itself among the listed phases, one from Alexandria.", "No lower state came from starting with parallel or opposed spins.", "Its electrons could fill whole bands, but these overlap the next by at least 1.68 eV."]}, "run_times": {"relaxation_and_ground_state": ["The learned potential PET-OMat, first guess at the structure, which DFT may not use (5 atoms): 9 s on 4 vCPUs (AMD EPYC).", "r²SCAN single point, 10 runs: from 4 s (5 atoms, 576 k-points, light settings) to 10 s (10 atoms, 288 k-points, spin-polarised, light settings) on 4 vCPUs (AMD EPYC), summing to 78 s.", "r²SCAN relaxation (5 atoms, 800 k-points, 5 steps): 11 s on 4 vCPUs (AMD EPYC).", "r²SCAN single point with band energies (5 atoms, 800 k-points, bands at 348 k-points): 12 s on 4 vCPUs (AMD EPYC).", "Together these used 7.3 vCPU-minutes."]}}